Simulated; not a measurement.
{"formula": "Na5Ho4Si4O16F", "space_group": "I-4", "property": "effective masses", "method": {"name": "r²SCAN without spin–orbit coupling or phonons, as the bare bands' conductivity masses, averaged over each edge's carriers at 300 K", "program": "Our DFT code and BoltzTraP2 26.3.1"}, "notes": ["A carrier's mass is the harmonic mean over directions.", "The distance to the next band is the least at one k-point, among the states within 0.1 eV of the edge.", "Real 4f levels, which are left out, can lie within the gap, and then take the place of a band edge.", "Coordinates of k are in the reciprocal axes of the conventional cell.", "The remaining notes are on the crystal's structure and ground state.", "Ho is calculated as trivalent, with its 4f electrons held in the core, so their moment and levels are left out. Its PAW file is pslibrary's, regenerated with an added f projector that was set by agreement with VASP.", "The gap in r²SCAN is usually too narrow, but the 4f levels that are left out, above all Pr's and Tb's, can really lie inside a wide gap, and make the real one narrower still."], "caution": "Some of these results are doubtful; see the notes after them.", "structure": {"cell": {"a": 11.491, "c": 5.382}, "sites": [["Na", "2a", 0, 0, 0], ["Na", "8g", 0.0892, 0.3947, 0.4903], ["Ho", "8g", 0.1153, 0.8182, 0.4757], ["Si", "8g", 0.1041, 0.2469, 0.9886], ["O", "8g", 0.0333, 0.2063, 0.7412], ["O", "8g", 0.0489, 0.1852, 0.2331], ["O", "8g", 0.1102, 0.3878, 0.0169], ["O", "8g", 0.2036, 0.7629, 0.0693], ["F", "2b", 0, 0, 0.5]], "relaxed_in": "r²SCAN", "starting_structure": "a calculated one from the Materials Project"}, "values": {"electron_mass_mₑ": 0.51, "electron_masses_by_direction_mₑ": {"in the ab plane": 0.5, "along c": 0.53}, "electron_density_of_states_mass_mₑ": 0.5, "effective_density_of_conduction_states_at_300_K_per_cm3": 8.9e+18, "conduction_bottom_at": "Γ", "distance_to_the_next_conduction_band_eV": 1.08, "hole_mass_mₑ": 9.2, "hole_masses_by_direction_mₑ": {"in the ab plane": 20, "along c": 4.5}, "hole_density_of_states_mass_mₑ": 12, "effective_density_of_valence_states_at_300_K_per_cm3": 1e+21, "valence_top_at": "near k = (0, 0, 0.18)", "distance_to_the_next_valence_band_eV": 0.0}, "ground_state": {"method": "r²SCAN", "program": "our DFT code", "energy_above_hull_meV_per_atom": 0, "magnetic_order_without_4f_moments": "none"}, "notes_on_the_results": {"on_the_method": {"known_error": "We have no test on bands as narrow as its holes', whose masses depend strongly on the functional, and whose real carriers often hop as small polarons."}}, "run_times": {"this_property": ["Our DFT code, r²SCAN single point with band energies, 5 runs (30 atoms, 24 k-points): from 16 s (bands at 28 k-points) to 74 s (bands at 320 k-points) on 16 vCPUs (AMD EPYC), summing to 3.9 min.", "Our DFT code, r²SCAN single point with band energies (30 atoms, 24 k-points, bands at 1 k-point): 19 s on 4 vCPUs (AMD EPYC).", "BoltzTraP2, band interpolation and Boltzmann transport (30 atoms, 9 bands, 292 irreducible k-points): 6 s on 4 vCPUs (AMD EPYC).", "Together these used 63 vCPU-minutes."]}}